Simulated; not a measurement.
{"step": "C–H → bare C + H on a nearby anion", "site": "a dangling bond on C, backed by three Si", "place": "0.8 Å into the 4H-SiC from interface 2, the C face, (000-1), of 4H-SiC under SiO₂", "stack": "SiO₂ on the polar faces of 4H-SiC (model 3)", "series": ["the step X–H → bare X + H on a nearby anion (X is the site's own atom), at the dangling bonds in a stack of SiO₂ on the polar faces of 4H-SiC (model 3)"], "model": "The clean cell has 280 atoms and is 11.1 × 11.1 Å in the plane. It repeats 15 Å of 4H-SiC and 12 Å of amorphous SiO₂, with no vacuum. In the plane the 4H-SiC has r²SCAN's lattice constant (a = 3.078 Å). The film is one small, fully bonded network of about 2.2 g/cm³, which stands in for the glass. Interface 1 has 11 Si–O bonds to the film, with one C adatom on a hollow between three Si (the H3 site). Interface 2 has six C–Si and three C–O bonds to the film. The cell is one of 48 networks that were annealed by switching bonds under a model of springs, with eight H atoms on chosen sorts of site. The learned potential PET-MAD relaxed the lowest, and r²SCAN chose among eight for a low energy, a clean gap, a small field in the channel and a usual density. The cell was aged until 47 anneals and pushes with PET-MAD proposed nothing that r²SCAN put 0.01 eV lower. r²SCAN then relaxed its atoms and its period. A real interface has many local structures, and this is only one.", "method": "Plane-wave PAW DFT in our DFT code, with waves that fade out about a cutoff of 510 eV and end at 561, the one k-point (¼, ¼, ¼) and 0.01 eV of Gaussian smearing. A model of springs sketched routes for this step, with its possible partners and the sides from which they meet. A learned potential followed those, and proposed 3 routes. The meta-GGA r²SCAN took a single point at each one's top, and relaxed the ends of each, with all atoms free in a fixed lattice. It ran a climbing-image nudged elastic band of five inner images on 1 of them. The screened hybrid HSE06 then relaxed that route's ends and band again. The values in the double range-separated hybrid HISS are single points on HSE06's structures. The values in the GGA RPBE are single points on r²SCAN's structures. The periodic images of each stage's fitted dipole are removed by this study's own model of layered dielectrics. Every functional's start, top and end were solved with a search for lower electronic states. This is one step at one site of one model, and another mechanism can be lower. The energies have no vibrations, tunnelling or temperature.", "known_errors": "Against 10 measured activation energies of H₂'s reaction with dangling bonds and of the H's loss, with zero-point terms, HSE06 was 0.35 eV off on average (16% of their size). That missed our marks, but beat predicting no change between like cases. The others' mean misses were: HISS 0.36 eV (17%), r²SCAN 0.39 eV (18%). At the Si and Ge of a channel, its barriers counted from H₂ in the gas were on average 0.33 eV too low (21%), and its energies to free an H atom 0.48 eV too high (18%). Some of the measured barriers count from H₂ dissolved in the oxide, which could move that first error by 0.1 eV (6%) either way. Those are all in Si, SiGe, SiC or SiO₂, and no other material's, passivant's or step's energy was checked. In 162 cases drawn at random, a wider search from another seed found a top over 0.1 eV lower in r²SCAN for 11, by up to 1.05 eV (65% of its barrier). In 124 cases, VASP's r²SCAN barrier on the same structures differed by 0.01 eV on average (0.9%).", "notes": ["In HSE06 and r²SCAN the end lies under 0.03 eV below the top, and so is hardly a minimum."], "conventions": "The reaction energy is the end's less the start's. Each is this route's own local minimum, with the reactants or the products side by side, and their lowest form can lie well under it. Atoms keep their numbers in the clean stack, but for added ones and the site's own H, which follow those, and z runs across the layers. Each near atom is given in one periodic image, so a bond may cross the cell's edge. An IAO charge is an atom's charge in our DFT code's intrinsic atomic orbitals.", "bonds_in_HSE06": {"broken": ["C10–H281"], "formed": ["O245–H281"]}, "barrier_eV": {"HSE06": 2.99, "HISS": 3.12, "r²SCAN": 2.98, "RPBE": 2.86}, "reverse_barrier_eV": {"HSE06": 0.03, "HISS": 0.01, "r²SCAN": 0.02, "RPBE": 0.04}, "reaction_energy_eV": {"HSE06": 2.96, "HISS": 3.11, "r²SCAN": 2.96, "RPBE": 2.83}, "agreement_of_the_functionals": {"spread_of_the_barrier": "0.26 eV, or 9% of HSE06's barrier", "all_give_the_reaction_energy_one_sign": true}, "paths": {"HSE06": {"distance_along_it_angstrom": [0.0, 0.75, 1.61, 2.34, 3.23, 4.06, 4.55], "uncorrected_energy_eV": [0.0, 0.85, 2.57, 2.73, 2.85, 3.01, 2.99], "lengths_angstrom": {"C10–H281": [1.09, 1.22, 2.18, 2.87, 3.66, 4.26, 4.55], "O245–H281": [2.36, 1.66, 1.01, 0.98, 0.97, 0.97, 0.99]}}, "r²SCAN": {"distance_along_it_angstrom": [0.0, 0.76, 1.57, 2.44, 3.18, 4.03, 4.5], "uncorrected_energy_eV": [0.0, 1.02, 2.56, 2.72, 2.83, 3.0, 2.99], "lengths_angstrom": {"C10–H281": [1.1, 1.26, 2.17, 3.01, 3.65, 4.26, 4.53], "O245–H281": [2.36, 1.61, 1.02, 0.98, 0.97, 0.98, 1.0]}}}, "hydrogen's_vibrations_in_r²SCAN": {"moving_atoms_with_all_others_held": ["H281"], "harmonic_modes_per_cm": {"start": [941, 966, 2943], "top": [224, 1131, 3443], "end": [799, 1235, 3019]}, "note": "The top's unstable mode needs atoms that are held here, so it isn't among these, and the top's zero-point term keeps a mode too many.", "zero_point_energy_to_add_eV": {"barrier": {"H": -0.003, "D": -0.002}, "reverse_barrier": {"H": -0.016, "D": -0.011}, "reaction_energy": {"H": 0.013, "D": 0.009}}}, "rates": {"about": "Estimates as (kT/h) exp(−barrier/kT), with any zero-point term above, and with no entropy or tunnelling. They are for atoms that already lie as at that end, so the supply of a reactant isn't in them. A barrier under 0.15 eV has none, nor has a path with no top between its ends, or an end that is held or that lies over a dip. The isotope ratio is from the harmonic partition functions of the modes above. An error of 0.1 eV is a factor of 18 at 125 °C, and of 6 at 400 °C.", "forward at 125 °C": {"log10_per_second": {"HSE06": -24.9, "HISS": -26.5, "r²SCAN": -24.8, "RPBE": -23.2}, "spread_in_decades": 3.3, "rate_over_that_with_D_for_every_moving_H": 0.9}, "forward at 400 °C": {"log10_per_second": {"HSE06": -9.2, "HISS": -10.2, "r²SCAN": -9.1, "RPBE": -8.2}, "spread_in_decades": 2.0, "rate_over_that_with_D_for_every_moving_H": 0.9}}, "electrons_in_HSE06": {"gap of 4H-SiC, eV": 3.13, "start": {"iao_charges": {"H281": 0.2, "C10": -0.99, "O245": -0.91}}, "top": {"iao_charges": {"H281": 0.43, "C10": -1.19, "O245": -0.73}, "localised orbitals over the valence edge of 4H-SiC": [{"eV": 0.8, "spin": "both", "filling": 1.0, "largest_shares": {"C10": 0.53}}]}, "end": {"iao_charges": {"H281": 0.41, "C10": -1.19, "O245": -0.74}, "localised orbitals over the valence edge of 4H-SiC": [{"eV": 0.79, "spin": "both", "filling": 1.0, "largest_shares": {"C10": 0.53}}]}}, "ends_in_HSE06": {"start": [{"atom": "H281", "bonds_angstrom": {"C10": 1.095}}, {"atom": "C10", "bonds_angstrom": {"H281": 1.095, "Si23": 1.87, "Si26": 1.87, "Si28": 1.881}, "bond_angles_degrees": [107.2, 107.2, 107.4, 110.6, 111.8, 112.4]}, {"atom": "O245", "bonds_angstrom": {"Si201": 1.612, "Si202": 1.641}, "bond_angles_degrees": [129.5]}], "end": [{"atom": "H281", "bonds_angstrom": {"O245": 0.994}}, {"atom": "C10", "bonds_angstrom": {"Si26": 1.796, "Si28": 1.81, "Si23": 1.813}, "bond_angles_degrees": [109.4, 110.7, 111.7]}, {"atom": "O245", "bonds_angstrom": {"H281": 0.994, "Si201": 1.7, "Si202": 1.85}, "bond_angles_degrees": [102.9, 115.0, 121.1]}]}, "near_atoms_in_HSE06_angstrom": {"start": {"H281": [-0.06, -1.96, 2.74], "O245": [0.35, -0.19, 1.22], "O234": [-0.52, 1.34, -1.58], "Si202": [-0.72, 0.86, 1.89], "Si201": [1.96, -0.09, 1.12], "O226": [-2.14, 0.29, 1.39], "O272": [-0.16, 2.29, 1.37], "Si192": [-1.33, 0.12, -2.28], "O240": [-2.29, -0.68, -1.27], "O237": [2.65, 0.81, -0.03], "O266": [2.55, -1.55, 0.99], "O222": [2.44, 0.59, 2.5], "O280": [-2.03, -2.42, 1.46], "C12": [-0.88, 0.97, 3.75], "C10": [-0.08, -1.96, 3.83], "O228": [1.63, -3.9, 1.18], "Si26": [-1.38, -0.73, 4.37], "Si28": [1.64, -1.47, 4.42], "C14": [2.91, -2.7, 3.86], "Si23": [-0.54, -3.69, 4.37], "C9": [0.74, -4.91, 3.75], "C41": [-1.38, -0.73, 6.26], "C43": [1.63, -1.46, 6.3], "C38": [-0.53, -3.69, 6.26]}, "top, those over 0.1 Å from the start": {"H281": [0.0, 0.0, 0.0], "O245": [0.35, -0.09, 0.9], "Si202": [-0.76, 0.91, 1.97], "O237": [2.78, 0.79, -0.04], "O222": [2.17, 0.6, 2.49]}, "end, those over 0.1 Å from the start": {"H281": [0.09, 0.4, -0.1], "O245": [0.35, 0.03, 0.78], "O237": [2.82, 0.78, -0.05], "O222": [2.13, 0.6, 2.48]}}, "other_routes_in_r²SCAN": ["Its end relaxed to the start's bonds, or most of the way."], "run_times": ["r²SCAN relaxation in our DFT code (280 atoms): 40 s on 16 vCPUs (AMD EPYC).", "r²SCAN single point with a search for lower states in our DFT code, 4 runs (280 atoms): 90 to 275 s each on 16 vCPUs (AMD EPYC, Intel Xeon).", "sketches of the reaction's routes from a model of springs: 4 s on 2 vCPUs (AMD EPYC).", "searches for saddles and their ends with a learned potential, and not DFT (280 atoms): 14 s on one shared H100.", "r²SCAN single point in our DFT code, 3 runs (280 atoms): 42 to 93 s each on 16 vCPUs (AMD EPYC, Intel Xeon).", "r²SCAN relaxation of a reaction's end in our DFT code, 6 runs (280 atoms): 40 to 493 s each on 16 vCPUs (AMD EPYC, Intel Xeon).", "r²SCAN elastic band in our DFT code (280 atoms): 1,584 s on 16 vCPUs (Intel Xeon).", "HSE06 relaxation in our DFT code (280 atoms): 263 s on 16 vCPUs (AMD EPYC).", "HSE06 single point with a search for lower states in our DFT code (280 atoms): 31 s on one H200.", "HSE06 relaxation of a reaction's end in our DFT code, 2 runs (280 atoms): 337 to 382 s each on 16 vCPUs (AMD EPYC 9755).", "HSE06 elastic band in our DFT code (280 atoms): 63 s on one H100.", "HSE06 single point with a search for lower states in our DFT code, 3 runs (280 atoms): 504 to 543 s each on 32 vCPUs (AMD EPYC).", "HISS single point with a search for lower states in our DFT code, 3 runs (280 atoms): 482 to 1,177 s each on 32 vCPUs (AMD EPYC, Intel Xeon).", "HISS single point with a search for lower states in our DFT code (280 atoms): 70 s on one H200.", "RPBE single point with a search for lower states in our DFT code, 4 runs (280 atoms): 58 to 121 s each on 16 vCPUs (AMD EPYC, Intel Xeon, Intel Xeon 6975P-C).", "r²SCAN displacements of hydrogen in our DFT code, 3 runs (280 atoms): 257 to 273 s each on 16 vCPUs (AMD EPYC 9755, Intel Xeon)."]}